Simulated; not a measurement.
{"formula": "Sr2Sb2O2Te3", "space_group": "C2/m", "property": "electric field gradients and quadrupole couplings", "method": {"name": "r²SCAN+rVV10", "program": "dft", "known_error": "In our tests on 74 crystals, 83 quadrupole couplings of various elements lay typically 10% from the measured ones, and within 25% four times in five, though small ones can be far off."}, "notes": ["The gradients are for atoms at rest. Vzz is the tensor's principal value of largest size. A coupling is the size of eQVzz/h, for the isotope's tabulated quadrupole moment Q (Stone, IAEA, INDC(NDS)-0833, 2021). A site's number counts its element's sites in the structure's order.", "Spin–orbit coupling is left out, which can move the gradients at and beside Sb and Te. In our tests it moved some heavy elements' by next to nothing, and Bi's in Bi₂Se₃ by over half.", "The remaining notes are on the crystal's structure and ground state.", "Without spin–orbit coupling, a narrow gap in r²SCAN+rVV10 of a compound of Sb, Te, Hg or Tl can be too wide as well as too narrow."], "values": {"sites": {"Sr": {"Vzz_1e21_V_per_m2": 5.0, "asymmetry": 0.63, "isotope": "87Sr", "quadrupole_coupling_size_MHz": 36.8, "highest_NQR_line_MHz": 5.94}, "Sb": {"Vzz_1e21_V_per_m2": -11.2, "asymmetry": 0.33, "Vzz_axis": "towards a neighbouring O", "isotope": "121Sb", "quadrupole_coupling_size_MHz": 147, "highest_NQR_line_MHz": 43.2}, "O": {"Vzz_1e21_V_per_m2": 8.66, "asymmetry": 0.03, "isotope": "17O", "quadrupole_coupling_size_MHz": 5.36, "highest_NQR_line_MHz": 1.61}, "Te1": {"Vzz_1e21_V_per_m2": -39.6, "asymmetry": 0.32}, "Te2": {"Vzz_1e21_V_per_m2": -28.9, "asymmetry": 0.14}}}, "structure": {"cell": {"a": 13.977, "b": 4.225, "c": 9.596, "beta": 121.16}, "sites": [["Sr", "4i", 0.1167, 0, 0.4064], ["Sb", "4i", 0.3103, 0, 0.8535], ["O", "4i", 0.3122, 0, 0.6483], ["Te", "2a", 0, 0, 0], ["Te", "4i", 0.3706, 0, 0.2849]], "relaxed_in": "r²SCAN+rVV10", "starting_structure": "a guess, made by putting other elements into another crystal's structure, and relaxing or resizing it with learned potentials"}, "ground_state": {"method": "r²SCAN+rVV10", "program": "dft", "energy_above_hull_meV_per_atom": 0, "magnetic_order": "none"}, "notes_on_the_results": {"notes": ["By Löwdin's projections, Sb's p orbital along the axis of Vzz holds 0.73 electrons, and the two across it 0.84 each on average. These counts move charge from anions to cations, so they compare only between sites with like neighbours, and to about 0.03 electron. In our tests an imbalance of under 0.2 electron followed the gradient poorly."]}, "run_times": {"this_property": ["r²SCAN+rVV10 single point with electric field gradients (9 atoms, 189 k-points): 10 s on 16 vCPUs (AMD EPYC).", "r²SCAN+rVV10 single point (9 atoms, 189 k-points): 10 s on 16 vCPUs (AMD EPYC).", "Together these used 5.3 vCPU-minutes."]}}